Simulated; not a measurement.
{"formula": "KSbIF3", "space_group": "P-1", "property": "orbital make-up of the electronic states", "method": {"name": "r²SCAN, with Löwdin's projections of the states", "program": "our DFT code", "known_error": "In our tests on 61 crystals, our DFT code and VASP agreed within 0.05 eV on a centre and 1 point on a share nine times in ten, but another choice of orbitals often changes a share by 10 to 60% of itself, and typically moves a centre by 0.1 eV, or by 0.3 for an early metal's d and 0.7 for a metal's p."}, "notes": ["Our DFT code projects the states on free atoms' orbitals, made orthogonal by Löwdin's method, and our own script averages over energy, so counts and shares are approximate.", "A shell's centre is the mean energy of the middle 80% of its filled states, over all its element's atoms, and its marks are the means around their 10% and 90% points. Its count includes its share of the bonds, so a formally empty shell has one too.", "What a shell has below the lowest energy that is counted, as in the 2s bands of N, O and F, is left out, so its count can be short.", "Energies are from the valence-band top, and states are counted down to −12 eV, or −17 for K 3p and Sb 5s. A shell may have gaps between its marks, so its centre is a mean and needn't be a level. Weight in a distant band can pull a mark far out, and the centre too.", "The shares of the highest filled and the lowest empty state are means over any states that are degenerate with them. Those within 0.3 eV can differ, since a flatter band nearby can outweigh that state.", "The rest of the states lies in shells that aren't named, such as most elements' outer s, or in no orbital, as between the atoms. Most metals' empty p shells aren't projected on, so their neighbours' counts and shares take in part of that weight.", "These states are calculated without spin–orbit coupling, which would split I 5p and Sb 5p.", "The remaining notes are on the crystal's structure and ground state.", "The gap of a halide in r²SCAN is typically 25 to 35% too narrow, by our tests.", "With spin–orbit coupling a gap in r²SCAN is usually too narrow, so it needn't be nearer the real one than the gap without."], "values": {"filled_shells": {"K 3p": {"electrons_per_atom": 6.0, "centre_eV": -12.28, "lower_mark_eV": -12.3, "upper_mark_eV": -12.2}, "Sb 5s": {"electrons_per_atom": 1.7, "centre_eV": -6.77, "lower_mark_eV": -9.6, "upper_mark_eV": -1.1}, "Sb 5p": {"electrons_per_atom": 1.4, "centre_eV": -4.48, "lower_mark_eV": -7.0, "upper_mark_eV": -0.9}, "I 5p": {"electrons_per_atom": 5.5, "centre_eV": -0.87, "lower_mark_eV": -2.4, "upper_mark_eV": -0.2}, "F 2p": {"electrons_per_atom": 5.6, "centre_eV": -4.6, "lower_mark_eV": -6.5, "upper_mark_eV": -3.5}}, "shares_within_0.3_eV_of_the_valence_band_top_percent": {"I 5p": 81, "Sb 5s": 8, "F 2p": 6, "Sb 5p": 4, "the rest": 1}, "shares_within_0.3_eV_of_the_conduction_band_bottom_percent": {"Sb 5p": 67, "F 2p": 10, "I 5p": 6, "the rest": 16}, "shares_of_the_highest_filled_state_percent": {"I 5p": 76, "Sb 5s": 11, "F 2p": 7, "Sb 5p": 5, "the rest": 1}, "shares_of_the_lowest_empty_state_percent": {"Sb 5p": 61, "F 2p": 10, "I 5p": 5, "the rest": 24}}, "structure": {"cell": {"a": 4.441, "b": 7.738, "c": 9.194, "alpha": 109.52, "beta": 101, "gamma": 105.24}, "sites": [["K", "2i", 0.0221, 0.188, 0.3733], ["Sb", "2i", 0.2925, 0.6739, 0.2175], ["I", "2i", 0.4357, 0.2683, 0.0856], ["F", "2i", 0.2264, 0.2353, 0.6865], ["F", "2i", 0.2914, 0.6367, 0.4204], ["F", "2i", 0.3895, 0.9589, 0.3247]], "relaxed_in": "r²SCAN", "starting_structure": "a calculated one from the Alexandria database"}, "ground_state": {"method": "r²SCAN", "program": "our DFT code", "energy_above_hull_meV_per_atom": 0, "magnetic_order": "none"}, "notes_on_the_results": {"notes": ["The highest energy at which K 3p holds most of the states is −12.21 eV, and the next band begins 0.60 eV above that."]}, "run_times": {"this_property": ["Our DFT code, r²SCAN single point with density of states (12 atoms, 72 k-points, 728-point k-mesh for the density of states): 53 s on 16 vCPUs (Intel Xeon)."]}}